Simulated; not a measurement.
{"molecule": "Ti(OtBu)", "what": "How (tert-butoxo)titanium ionises, takes up an electron and breaks into ions, in the gas", "formula": "C4H9OTi", "ligands": {"OtBu": "tert-butoxo"}, "about": "Each species is calculated as one molecule in vacuum, in its lowest form found. Molecules are chosen to fill series, and some have never been made.", "series": ["The ions of M(OtBu), in the gas", "The ions of TiX, in the gas", "The ions of TiClₙ(OtBu), in the gas", "The ions of Ti(OtBu)ₙ, in the gas", "Ions by the loss of OtBu from M(OtBu), in the gas", "Ions by the loss of X from TiX, in the gas", "Ions by the loss of OtBu from TiClₙ(OtBu), in the gas", "Ions by the loss of OtBu from Ti(OtBu)ₙ, in the gas"], "method": {"program": "PySCF 2.15.1, with density fitting. Our own code converges most of its orbitals, by direct minimisation, moves the atoms, and does some of its sums in a faster order.", "structures": "Relaxed in ωB97X-D3(BJ) and def2-TZVP (def2-SVP on C and H past 12 atoms), with core potentials beyond Kr, and with diffuse s and p functions for an anion. Differences of its forces gave the harmonic vibrations. Hirshfeld's charges and spins rest on spherical, spin-restricted Hartree–Fock atoms in their ground configurations, with fractional fillings.", "search": "A neutral's shapes, conformers and spins were searched with the learned potential OrbMol-v2, and then with DFT. Each ion was relaxed in its likely spins, first in def2-SVP, from the neutral's structure, from forms that the potential proposed and, with up to 8 atoms, from stretched and bent ones. It's the lowest form that any start reached, even if its bonds changed. Other isomers weren't searched for, and may lie lower. For Ti(OtBu)⁺, a low form with other bonds that the search had passed over was then tried in ωB97M-V. Whatever its spin, such a further form is given only if, with the shared terms, it's over 0.05 eV below the first in ωB97M-V, and below it in another functional too.", "energies": "Differences of single points on those structures, with all electrons and scalar relativity (X2C), in x2c-TZVPPall with diffuse s, p and d functions (on H, x2c-TZVPall with a diffuse s). Each electronic state is the lowest found in ωB97X-D3(BJ), and the other methods start from it. Open shells are unrestricted, and so is a singlet where that was found to lower it. The main method is ωB97M-V, whose VV10 term is added after convergence, and B2GP-PLYP is a double hybrid. Each species has the spin that is lowest in ωB97M-V, unless all three other functionals put another lower. PBE0, and r²SCAN more so, tend to spread a hole or an extra electron too widely, which makes such ions too stable. An anion counts only if it holds its electron, in ωB97M-V and at its own structure, since the energy of one that doesn't depends on the basis.", "CCSD(T)": "On BHandHLYP's determinant of the same state, in x2c-QZVPPall with diffuse s to f functions (on H, x2c-TZVPPall with diffuse s and p). The empty orbitals are cut to the natural ones with fillings over about 10⁻⁴, and MP2 adds the rest. The valence is correlated, with the outer core of groups 1 to 12 and the filled d shell of groups 13 and 14. It isn't extrapolated to a complete basis.", "shared_terms": "Every method's value includes the same spin–orbit shift, from two-component X2C with Boettger's screening, in a split-valence basis, with 30% exact and 70% non-collinear Slater exchange, whose spin part is scaled where a transition metal's spin would otherwise change. In tests that scaling itself lowered a state by up to 0.14 eV (2% of an ionisation energy), and which states had it isn't recorded. The shift can also miss much of a degenerate level's lowering, which matters most in small radicals of heavy metals. Adiabatic values and thresholds are for 0 K, with the same unscaled zero-point energies. Vertical ones have none. An affinity is positive where the anion lies below the neutral.", "neutrals_whose_search_was_refined_in_PBE0-D3(BJ)_in_dft": ["OtBu"]}, "checks_against_measurements": ["On 24 measured vertical ionisation energies of transition metals' compounds (d⁰ and d¹⁰ halides and oxides, metallocenes and two carbonyls), ωB97M-V is off by a mean of 0.22 eV (2.3%), which passes the limit of 5% that was set beforehand, as do its trends. It had no case like this one, so this counts as unchecked.", "On 23 measured adiabatic ionisation energies of transition metals' compounds (small oxides, carbonyls, Cp compounds and three monofluorides), ωB97M-V is off by a mean of 0.22 eV (2.9%), which passes the limit of 5% that was set beforehand, as do its trends. It had no case like this one, so this counts as unchecked.", "On 36 measured adiabatic electron affinities of transition metals' compounds (mostly oxides and carbonyls, with only two halides), ωB97M-V is off by a mean of 0.20 eV (9.8%), which passes the limit of 12% that was set beforehand, as do its trends. It had no case like this one, so this counts as unchecked.", "On 14 measured vertical detachment energies (two thirds of them of metal halides' closed-shell anions), ωB97M-V is off by a mean of 0.13 eV (2.7%), but that is too few to judge. It gave no value for 1 more. Its mean signed error is -2.0%, and its largest is 0.22 eV. Its differences between related molecules are 17% off, and 5 of the 5 that are clearly not zero have the right sign. The other methods' mean errors are PBE0-D3(BJ) 11.1% on 14, r²SCAN-D4 15.0% on 14, B2GP-PLYP-D3(BJ) 5.4% on 14, CCSD(T) 1.2% on 14.", "On 16 measured thresholds of dissociative ionisation (of halomethanes, three hydrides and three carbonyls), ωB97M-V is off by a mean of 0.25 eV (2.1%), which passes the limit of 3% that was set beforehand, as do its trends. It had no case like this one, so this counts as unchecked.", "Vertical affinities and the other thresholds have no check of their own."], "check_of_the_search": "120 of these molecules, of up to 25 atoms, were drawn at random and calculated again from other starts, with twice the search. Of 63 main-group ones, 59 kept their ionisation energies and adiabatic affinity within 0.05 eV (about 0.5% of an ionisation energy), and in 1 a value changed by over 0.2 eV or only one search found the ion. Of 57 with a transition metal, 54 kept their ionisation energies and adiabatic affinity within 0.05 eV (about 0.5% of an ionisation energy), and in none a value changed by over 0.2 eV or only one search found the ion.", "check_in_a_second_code": "Psi4 1.11 repeated ωB97M-V's single points for 56 small molecules drawn at random, from its own first guess and with no search for the electronic state. Of 99 adiabatic ionisation energies and affinities, 88 agree within 0.02 eV (about 0.2% of an ionisation energy, or 1% of an affinity), and 9 differ by over 0.1 eV. In 8 of those Psi4's total energies are the higher, as they would be if it stopped in a higher state. The median difference is 0.3 meV. ", "doubts": ["Some of these results are doubtful; see the notes after them."], "ionisation": {"vertical_ionisation_energy": {"eV": {"ωB97M-V": 6.0, "PBE0-D3(BJ)": 5.78, "r²SCAN-D4": 5.63, "B2GP-PLYP-D3(BJ)": 5.85, "CCSD(T)": 6.06}, "agreement": "They agree on its sign, and span 0.43 eV (7% of ωB97M-V's).", "of_which_eV": {"spin–orbit": 0.0}}, "adiabatic_ionisation_energy": {"eV": {"ωB97M-V": 5.95, "PBE0-D3(BJ)": 5.72, "r²SCAN-D4": 5.56, "B2GP-PLYP-D3(BJ)": 5.77, "CCSD(T)": 5.98}, "agreement": "They agree on its sign, and span 0.42 eV (7% of ωB97M-V's).", "of_which_eV": {"zero-point": 0.01, "spin–orbit": 0.0}}, "the_ion's_relaxation_from_the_neutral's_structure_in_ωB97M-V_eV": -0.06, "the_orbital_that_is_emptied_in_ωB97M-V": {"percent_on": {"Ti 4s": 83, "Ti 3d": 11, "beyond the free atoms' filled and partly filled shells": 5}, "rms_radius_Å": 2.0, "without_that_electron_it_is_a": "triplet"}}, "attachment": {"vertical_electron_affinity": {"eV": {"ωB97M-V": 0.49, "PBE0-D3(BJ)": 0.63, "r²SCAN-D4": 0.7, "B2GP-PLYP-D3(BJ)": 0.48, "CCSD(T)": 0.52}, "agreement": "They agree on its sign, and span 0.22 eV (45% of ωB97M-V's).", "of_which_eV": {"spin–orbit": 0.0}}, "adiabatic_electron_affinity": {"eV": {"ωB97M-V": 0.73, "PBE0-D3(BJ)": 0.81, "r²SCAN-D4": 0.85, "B2GP-PLYP-D3(BJ)": 0.73, "CCSD(T)": 0.75}, "agreement": "They agree on its sign, and span 0.12 eV (16% of ωB97M-V's).", "of_which_eV": {"zero-point": 0.03, "spin–orbit": 0.0}}, "anion's_vertical_detachment_energy": {"eV": {"ωB97M-V": 0.86, "PBE0-D3(BJ)": 0.69, "r²SCAN-D4": 0.64, "B2GP-PLYP-D3(BJ)": 0.78, "CCSD(T)": 0.98}, "agreement": "They agree on its sign, and span 0.34 eV (40% of ωB97M-V's).", "of_which_eV": {"spin–orbit": 0.0}}, "the_ion's_relaxation_from_the_neutral's_structure_in_ωB97M-V_eV": -0.21, "the_extra_electron's_orbital_in_the_relaxed_anion_in_ωB97M-V": {"percent_on": {"Ti 4s": 78, "beyond the free atoms' filled and partly filled shells": 17}, "rms_radius_Å": 2.7, "without_that_electron_it_is_a": "quartet"}}, "breaking": {"a_threshold_is": "The least energy that an electron has to bring, for two parts at rest in their lowest forms. An ion can appear later than that, since no barrier or rate of breaking is calculated, and attachment happens only at the molecule's resonances, which aren't calculated either. A negative threshold means that the step gives out energy. To break a bond into neutrals or an ion pair, an electron usually has to excite the molecule first, which can take several eV more than the energy given. Only the breaks that are listed were calculated, and another, such as one within a ligand or the loss of H2 or HX, may need less.", "breaks": [{"parts": [{"species": "Ti", "name": "titanium atom", "spins": {"Ti": "triplet", "Ti⁺": "quartet", "Ti⁻": "quartet"}, "in_ωB97M-V_eV": {"adiabatic ionisation energy": 6.6, "adiabatic electron affinity": 0.06}}, {"species": "OtBu", "name": "tert-butoxyl radical", "spins": {"OtBu": "doublet", "OtBu⁺": "singlet", "OtBu⁻": "singlet"}, "in_ωB97M-V_eV": {"adiabatic ionisation energy, to OtBu⁺ (rearranged)": 5.83, "adiabatic electron affinity": 1.78}, "notes": ["OtBu⁺ has 1 stretched or broken C–C bond (2.40 Å) and 1 new C–O contact at a bonding distance (1.47 Å).", "In the search's def2-SVP, the lowest form with the neutral's bonds is a triplet 3.6 eV higher, which may not be a minimum."]}], "thresholds": [{"bond dissociation energy at 0 K": "Ti(OtBu) → Ti + OtBu", "eV": {"ωB97M-V": 3.98, "PBE0-D3(BJ)": 4.05, "r²SCAN-D4": 4.39, "B2GP-PLYP-D3(BJ)": 3.98, "CCSD(T)": 4.23}, "agreement": "They agree on its sign, and span 0.41 eV (10% of ωB97M-V's).", "of_which_eV": {"zero-point": -0.07, "spin–orbit": 0.0}}, {"dissociative ionisation": "e⁻ + Ti(OtBu) → Ti⁺ + OtBu + 2 e⁻", "eV": {"ωB97M-V": 10.58, "PBE0-D3(BJ)": 10.47, "r²SCAN-D4": 10.5, "B2GP-PLYP-D3(BJ)": 10.79, "CCSD(T)": 11.31}, "agreement": "They agree on its sign, and span 0.84 eV (8% of ωB97M-V's).", "of_which_eV": {"zero-point": -0.07, "spin–orbit": 0.0}, "dissociation_energy_of_Ti(OtBu)⁺_into_these_in_ωB97M-V_eV": 4.63}, {"dissociative ionisation": "e⁻ + Ti(OtBu) → Ti + OtBu⁺ (rearranged) + 2 e⁻", "eV": {"ωB97M-V": 9.81, "PBE0-D3(BJ)": 9.96, "r²SCAN-D4": 10.32, "B2GP-PLYP-D3(BJ)": 9.79, "CCSD(T)": 10.15}, "agreement": "They agree on its sign, and span 0.53 eV (5% of ωB97M-V's).", "of_which_eV": {"zero-point": -0.03, "spin–orbit": 0.0}, "dissociation_energy_of_Ti(OtBu)⁺_into_these_in_ωB97M-V_eV": 3.86}, {"dissociative attachment": "e⁻ + Ti(OtBu) → Ti⁻ + OtBu", "eV": {"ωB97M-V": 3.93, "PBE0-D3(BJ)": 3.67, "r²SCAN-D4": 3.56, "B2GP-PLYP-D3(BJ)": 4.09, "CCSD(T)": 4.33}, "agreement": "They agree on its sign, and span 0.77 eV (20% of ωB97M-V's).", "of_which_eV": {"zero-point": -0.07, "spin–orbit": 0.0}, "dissociation_energy_of_Ti(OtBu)⁻_into_these_in_ωB97M-V_eV": 4.66}, {"dissociative attachment": "e⁻ + Ti(OtBu) → Ti + OtBu⁻", "eV": {"ωB97M-V": 2.21, "PBE0-D3(BJ)": 2.39, "r²SCAN-D4": 2.68, "B2GP-PLYP-D3(BJ)": 2.15, "CCSD(T)": 2.34}, "agreement": "They agree on its sign, and span 0.53 eV (24% of ωB97M-V's).", "of_which_eV": {"zero-point": -0.13, "spin–orbit": 0.0}, "dissociation_energy_of_Ti(OtBu)⁻_into_these_in_ωB97M-V_eV": 2.94}, {"ion pair": "e⁻ + Ti(OtBu) → Ti⁺ + OtBu⁻ + e⁻", "eV": {"ωB97M-V": 8.81, "PBE0-D3(BJ)": 8.81, "r²SCAN-D4": 8.79, "B2GP-PLYP-D3(BJ)": 8.97, "CCSD(T)": 9.43}, "agreement": "They agree on its sign, and span 0.64 eV (7% of ωB97M-V's).", "of_which_eV": {"zero-point": -0.13, "spin–orbit": 0.0}}]}], "notes": ["In ωB97M-V the lowest dissociative ionisation here is e⁻ + Ti(OtBu) → Ti + OtBu⁺ (rearranged) + 2 e⁻, at 9.81 eV. It's the lowest in the other methods too.", "Of the thresholds given, the lowest whose ion keeps its own bonds is e⁻ + Ti(OtBu) → Ti⁺ + OtBu + 2 e⁻, at 10.58 eV.", "In ωB97M-V the lowest dissociative attachment here is e⁻ + Ti(OtBu) → Ti + OtBu⁻, at 2.21 eV. It's the lowest in the other methods too."]}, "structures": [{"species": "Ti(OtBu)", "spin": "doublet", "⟨S²⟩_in_ωB97M-V": 0.9, "spins_relaxed": ["doublet", "quartet"], "electronic_energies_of_other_low_spins_over_this_one_eV": {"quartet": {"ωB97M-V": 0.09, "PBE0-D3(BJ)": -0.17, "r²SCAN-D4": -0.25, "B2GP-PLYP-D3(BJ)": 0.01}}, "starts_relaxed": {"by the learned potential": 50, "by DFT": 2}, "in_ωB97X-D3(BJ)": {"parts": [{"part": "Ti", "count": 1, "Hirshfeld_charge_e": 0.15, "Hirshfeld_spin": 1.01}, {"part": "OtBu", "count": 1, "distances_Å": {"Ti–O": 1.751}, "Hirshfeld_charge_e": -0.15, "Hirshfeld_spin": -0.01}], "zero_point_energy_eV": 3.426, "atoms_Å": "Ti 0.000 0.000 0.000; C -0.409 -2.050 3.316; C 0.245 -2.459 1.995; C -0.484 -3.646 1.364; C 1.732 -2.761 2.185; O 0.138 -1.358 1.098; H -0.352 -2.869 4.049; H -1.467 -1.795 3.154; H 0.100 -1.168 3.735; H -0.431 -4.530 2.019; H -0.028 -3.900 0.394; H -1.543 -3.397 1.195; H 2.195 -3.012 1.219; H 1.873 -3.609 2.873; H 2.248 -1.882 2.601"}}, {"species": "Ti(OtBu)⁺", "spin": "triplet", "⟨S²⟩_in_ωB97M-V": 2.01, "spins_relaxed": ["singlet", "triplet"], "electronic_energies_of_other_low_spins_over_this_one_eV": {"singlet": {"ωB97M-V": 0.44, "PBE0-D3(BJ)": 0.55, "r²SCAN-D4": 0.64, "B2GP-PLYP-D3(BJ)": 0.68, "note": "This is a mixture of spins (⟨S²⟩ is 0.89 in ωB97M-V), so the pure singlet's gap may differ much. It's probably about twice as large.", "structure": "It came from other starts than the form that is given, and may have other bonds."}}, "starts_relaxed": {"by the learned potential": 28, "by DFT": 6}, "in_ωB97X-D3(BJ)": {"parts": [{"part": "Ti", "count": 1, "Hirshfeld_charge_e": 0.95, "Hirshfeld_spin": 2.0}, {"part": "OtBu", "count": 1, "distances_Å": {"Ti–O": 1.707}, "Hirshfeld_charge_e": 0.05, "Hirshfeld_spin": 0.0}], "zero_point_energy_eV": 3.433, "atoms_Å": "Ti 0.000 0.000 0.000; C -0.408 -2.054 3.278; C 0.269 -2.469 1.978; C -0.438 -3.640 1.305; C 1.762 -2.719 2.157; O 0.146 -1.328 1.062; H -0.345 -2.876 4.006; H -1.472 -1.827 3.112; H 0.086 -1.173 3.715; H -0.376 -4.529 1.950; H 0.036 -3.884 0.342; H -1.502 -3.414 1.138; H 2.238 -2.962 1.195; H 1.915 -3.570 2.838; H 2.258 -1.839 2.594"}}, {"species": "Ti(OtBu)⁻", "spin": "triplet", "⟨S²⟩_in_ωB97M-V": 2.02, "spins_relaxed": ["singlet", "triplet", "quintet"], "electronic_energies_of_other_low_spins_over_this_one_eV": {"singlet": {"ωB97M-V": 0.4, "PBE0-D3(BJ)": 0.38, "r²SCAN-D4": 0.37, "B2GP-PLYP-D3(BJ)": 0.44, "note": "This is a mixture of spins (⟨S²⟩ is 1.02 in ωB97M-V), so the pure singlet's gap may differ much. It's probably about twice as large."}}, "starts_relaxed": {"by the learned potential": 42, "by DFT": 6}, "in_ωB97X-D3(BJ)": {"parts": [{"part": "Ti", "count": 1, "Hirshfeld_charge_e": -0.56, "Hirshfeld_spin": 1.96}, {"part": "OtBu", "count": 1, "distances_Å": {"Ti–O": 1.902}, "Hirshfeld_charge_e": -0.44, "Hirshfeld_spin": 0.04}], "zero_point_energy_eV": 3.395, "atoms_Å": "Ti 0.000 0.000 0.000; C -3.334 1.406 -1.106; C -2.090 1.326 -2.009; C -1.903 2.665 -2.744; C -2.271 0.195 -3.037; O -0.957 1.085 -1.235; H -4.250 1.623 -1.684; H -3.469 0.452 -0.571; H -3.193 2.197 -0.351; H -2.772 2.913 -3.378; H -1.756 3.473 -2.009; H -1.003 2.615 -3.378; H -2.399 -0.767 -2.515; H -3.148 0.367 -3.687; H -1.370 0.120 -3.667"}}], "notes_on_the_results": {"doubts": ["ωB97M-V is 0.73 eV from CCSD(T) for e⁻ + Ti(OtBu) → Ti⁺ + OtBu + 2 e⁻ (and over 0.35 eV for 2 more thresholds), so the main value is unsure.", "The methods disagree on the spin of Ti(OtBu): the quartet is lower in PBE0-D3(BJ) and r²SCAN-D4, by up to 0.25 eV. The relaxed Ti(OtBu) is taken as the doublet in every method.", "In the reference determinant of CCSD(T), Ti(OtBu) is a mixture of spins (⟨S²⟩ is 1.27, against 0.75 for a pure doublet), which makes CCSD(T) and B2GP-PLYP-D3(BJ) less sure.", "The methods disagree on the spin of Ti: the quintet is lower in r²SCAN-D4, by up to 0.37 eV. The relaxed Ti is taken as the triplet in every method.", "In r²SCAN-D4 the adiabatic affinity is above the vertical detachment energy, by up to 0.18 eV in electronic energy, which a method's own lowest structures and states couldn't give. These are single points on ωB97X-D3(BJ)'s, so at least one of the two values is poor there."]}, "run_times": ["search over shapes, conformers and spins, with the learned potential OrbMol-v2 (15 atoms): 52 s on 4 vCPUs (AMD EPYC).", "ωB97X-D3(BJ) relaxations of a neutral species, with its vibrations, and its single points in four functionals and with spin–orbit coupling, and its ions at that structure, its Hartree–Fock orbitals and its dipole in small fields, in PySCF (15 atoms): 1,837 s on 8 vCPUs (AMD EPYC).", "CCSD(T) in a quadruple-zeta basis, in PySCF, 7 runs (15 atoms): 1,400 to 5,483 s each on 16 vCPUs (AMD EPYC, Intel Xeon).", "search over the ions' shapes, conformers and spins, with the learned potential OrbMol-v2, 2 runs (14 to 15 atoms): 59 to 132 s each on 4 vCPUs (AMD EPYC).", "ωB97X-D3(BJ) relaxations of a cation, with its vibrations, and its single points in four functionals and with spin–orbit coupling, in PySCF (15 atoms): 2,001 s on 8 vCPUs (Intel Xeon).", "ωB97X-D3(BJ) relaxations of an anion, with its vibrations, and its single points in four functionals and with spin–orbit coupling, in PySCF (15 atoms): 1,456 s on 8 vCPUs (Intel Xeon).", "ωB97X-D3(BJ) relaxations of a cation, with its vibrations, and its single points in four functionals and with spin–orbit coupling, in PySCF, 3 runs (1 to 15 atoms): 30 to 421 s each on 4 vCPUs (AMD EPYC).", "ωB97X-D3(BJ) relaxations of a neutral species, with its vibrations, and its single points in four functionals and with spin–orbit coupling, and its ions at that structure, its Hartree–Fock orbitals and its dipole in small fields, in PySCF, 2 runs (1 to 14 atoms): 88 to 989 s each on 4 vCPUs (AMD EPYC).", "CCSD(T) in a quadruple-zeta basis, in PySCF, 3 runs (1 atoms): 13 to 30 s each on 4 vCPUs (AMD EPYC).", "ωB97X-D3(BJ) relaxations of an anion, with its vibrations, and its single points in four functionals and with spin–orbit coupling, in PySCF, 2 runs (1 to 14 atoms): 57 to 438 s each on 4 vCPUs (AMD EPYC).", "CCSD(T) in a quadruple-zeta basis, in PySCF, 6 runs (14 atoms): 158 to 651 s each on 8 vCPUs (AMD EPYC)."]}